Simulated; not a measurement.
{"formula": "BaAg4In6", "space_group": "P-6m2", "property": "plasma frequency and Fermi velocity", "method": {"name": "r²SCAN", "program": "The DFT code and BoltzTraP2 26.3.1", "known_error": "In our tests on 28 metals, its plasma frequencies missed the measured ones by 13% in the median and were mostly too high, most of all in the magnets Fe and FeSn, at 1.7 and 2.6 times the measured."}, "notes": ["BoltzTraP2 interpolated the bands from 450 irreducible k-points. The sums over the Fermi surface are at 300 K, without spin–orbit coupling. The plasma frequency is Drude's, unscreened. All electrons are taken to have one mean free path λ, which isn't calculated. Correlations that make electrons heavier are left out."], "values": {"plasma_frequency_eV": 4.48, "rms_fermi_velocity_1e5_m_per_s": 7.41, "resistivity_times_mean_free_path_1e-16_ohm_m2": 20.1, "lowest_plasma_frequency_eV": 4.11, "highest_plasma_frequency_eV": 5.14, "resistivity_times_mean_free_path_along_best_axis_1e-16_ohm_m2": 16.5, "resistivity_times_mean_free_path_along_worst_axis_1e-16_ohm_m2": 22.5}, "structure": {"cell": {"a": 8.06, "c": 4.681}, "sites": [["Ba", "1a", 0, 0, 0], ["Ag", "1c", "1/3", "2/3", 0], ["Ag", "3k", 0.7899, 0.2101, 0.5], ["In", "3j", 0.5362, 0.4638, 0], ["In", "3k", 0.2006, 0.7994, 0.5]], "relaxed_in": "r²SCAN", "starting_structure": "a calculated one from the Alexandria database"}, "ground_state": {"method": "r²SCAN", "program": "dft", "energy_above_hull_meV_per_atom": 21, "magnetic_order": "none"}, "notes_on_the_results": {"notes": ["The plasma frequency is 4.11 eV in the ab plane and 5.14 along c, with a root mean square of 4.48. On their own k-mesh, these sums have 0.33 states per eV and atom at the Fermi level.", "The resistivity times λ is 22.5 × 10⁻¹⁶ Ω m² in the ab plane and 16.5 along c, with a harmonic mean of 20.1."]}, "run_times": {"this_property": ["r²SCAN single point with band energies (11 atoms, 225 k-points, bands at 42 k-points): 29 s on 4 vCPUs (AMD EPYC).", "r²SCAN single point with band energies, 6 runs (11 atoms, 225 k-points): from 19 s (bands at 80 k-points) to 50 s (bands at 320 k-points) on 16 vCPUs, summing to 3.5 min.", "BoltzTraP2, band interpolation and Boltzmann transport, 4 runs (11 atoms, 7 bands): from 9 s (42 irreducible k-points) to 12 s (450 irreducible k-points) on 4 vCPUs (AMD EPYC), summing to 42 s.", "Together these used 61 vCPU-minutes."]}}